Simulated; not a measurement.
{"formula": "Ca3Au3Ga", "space_group": "C2/m", "property": "relaxed structure and formation energy", "method": {"name": "r²SCAN", "program": "our DFT code", "known_error": "On alloys and other crystals with few anions or none in our tests, it missed measured formation enthalpies by 0.05 eV per atom and volumes by 1.5% on average. Its competing phases and elements may have used any of our builds. Put on one zero, their energies agreed within 0.13 meV per atom in nine of ten, but about one magnetic run in fifty ended in another state."}, "notes": ["A learned potential took the relaxation's first steps, and DFT finished it. No distortion of lower symmetry was looked for, except any that an order of spins or orbitals brings, so the crystal may be unstable against one.", "The values with spin–orbit coupling rest on a further run, with no atom moved. All the others leave it out. In our tests on six compounds, our DFT code and VASP differed by 0.01 eV per atom on average in the coupling's effect on the formation energy.", "The hull is built from a list of measured and predicted phases of these elements, in the same method. Most of those were relaxed by a learned potential and then loosely by DFT, which in a few left the potential's cell as it was.", "In our tests the cohesive energies of 22 transition metals missed by 0.4 eV per atom on average, and a compound carries its elements' errors in proportion.", "The states at the Fermi level are averaged over about 0.1 eV.", "A label such as Ca1 counts that element's sites, in the structure's order.", "The formation energy is relative to fcc Ca, fcc Au and α-Ga."], "values": {"formation_energy_eV_per_atom": -0.778, "energy_above_hull_meV_per_atom": 42, "cohesive_energy_eV_per_atom": 3.54, "band_gap_eV": 0.0, "states_at_fermi_level_per_eV_per_atom": 0.54, "unenhanced_sommerfeld_coefficient_mJ_per_K2_per_mol_of_atoms": 1.28, "density_g_per_cm3": 7.74, "volume_Å3_per_atom": 23.93, "magnetic_order": "none", "formation_energy_with_spin_orbit_eV_per_atom": -0.791, "band_gap_with_spin_orbit_eV": 0.0, "states_at_fermi_level_with_spin_orbit_per_eV_per_atom": 0.55, "dimensions_of_bonding": 3, "is_polar": false, "nearest_neighbours_Å": {"Au–Ga": 2.55, "Au–Au": 2.82, "Ca–Au": 3.08}, "neighbours": {"Ca1": "7 Au at 3.11 to 3.51 Å, 4 Ga (2 at 3.12, 1 at 3.27 and 1 at 3.42 Å) and 4 Ca (1 at 3.65, 2 at 3.84 and 1 at 3.88 Å)", "Ca2": "7 Au at 3.08 to 3.26 Å and 6 Ca at 3.77 to 3.91 Å", "Ca3": "6 Au at 3.11 to 3.21 Å, 2 Ga at 3.33 Å and 6 Ca at 3.77 to 3.91 Å", "Au1": "3 Ga (2 at 2.55 and 1 at 2.77 Å), 1 Au at 2.89 Å and 5 Ca (3 at 3.15 and 2 at 3.18 Å)", "Au2": "2 Au at 2.82 and 2.85 Å and 7 Ca at 3.08 to 3.26 Å", "Au3": "1 Ga at 2.69 Å, 1 Au at 2.85 Å and 7 Ca at 3.11 to 3.21 Å", "Ga": "4 Au (2 at 2.55, 1 at 2.69 and 1 at 2.77 Å) and 6 Ca at 3.12 to 3.42 Å"}, "shortest_distances_of_other_pairs_Å": {"Ga–Ga": 3.65}, "lowest_mixture_of_other_formulas": [{"formula": "CaAu", "space_group": "P2_1/m", "share_of_atoms": 0.571, "formation_energy_eV_per_atom": -0.853, "structure_is_by_analogy": true}, {"formula": "CaAuGa", "space_group": "Imm2", "share_of_atoms": 0.429, "formation_energy_eV_per_atom": -0.776, "structure_is_by_analogy": true}], "energy_above_that_mixture_meV_per_atom": 42}, "structure": {"cell": {"a": 11.048, "b": 4.293, "c": 15.012, "beta": 109.81}, "sites": [["Ca", "4i", 0.0251, 0, 0.386], ["Ca", "4i", 0.1059, 0, 0.9218], ["Ca", "4i", 0.2436, 0, 0.2314], ["Au", "4i", 0.3621, 0, 0.4538], ["Au", "4i", 0.3844, 0, 0.9218], ["Au", "4i", 0.4699, 0, 0.7626], ["Ga", "4i", 0.2652, 0, 0.6015]], "relaxed_in": "r²SCAN", "before_relaxation": {"source": "a calculated one from the Alexandria database", "space_group": "C2/m", "cell": {"a": 11.197, "b": 4.314, "c": 15.102, "beta": 109.58}, "sites": [["Ca", "4i", 0.0236, 0, 0.3852], ["Ca", "4i", 0.1057, 0, 0.922], ["Ca", "4i", 0.242, 0, 0.2301], ["Au", "4i", 0.3633, 0, 0.4531], ["Au", "4i", 0.3827, 0, 0.9223], ["Au", "4i", 0.4729, 0, 0.7631], ["Ga", "4i", 0.267, 0, 0.6026]]}}, "notes_on_the_results": {"notes": ["Another structure of this formula, one built by analogy with a form of Ca₃Au₃In, in space group Pnma, lies 9 meV per atom below the crystal. That structure has a formation energy of −0.787 eV per atom and 23.2 Å³ per atom, and is listed with 28 atoms in its primitive cell. On its own mesh of k-points, that structure's gap is zero in r²SCAN.", "The CaAuGa in the mixture lies 7 meV per atom below a measured form, which is in space group Pnma (COD 1510615).", "No lower state came from starting with parallel spins."]}, "run_times": {"relaxation_and_ground_state": ["The learned potential PET-MAD, first guess at the structure, which DFT may not use (14 atoms): 11 s on 4 vCPUs (Intel Xeon).", "Our DFT code, r²SCAN single point, 2 runs (14 atoms): 28 s (120 k-points, light settings) and 36 s (36 k-points, spin-polarised) on 4 vCPUs (Intel Xeon).", "Our DFT code, r²SCAN single point, 3 runs (14 atoms): from 17 s (120 k-points, spin-polarised, light settings) to 24 s (288 k-points) on 16 vCPUs (Intel Xeon), summing to 60 s.", "Our DFT code, r²SCAN relaxation, 2 runs (14 atoms, 5 steps): 19 s (288 k-points) and 29 s (120 k-points) on 16 vCPUs.", "Our DFT code, r²SCAN single point with band energies (14 atoms, 144 k-points, bands at 232 k-points): 22 s on 16 vCPUs (AMD EPYC).", "Our DFT code, r²SCAN single point with density of states (14 atoms, 98 k-points, 784-point k-mesh for the density of states): 29 s on 16 vCPUs (Intel Xeon).", "Our DFT code, r²SCAN+SOC single point with density of states (14 atoms, 98 k-points, 784-point k-mesh for the density of states): 65 s on 16 vCPUs (AMD EPYC).", "Together these used 65 vCPU-minutes."]}}